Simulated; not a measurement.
{"title": "Cd in place of Ga, by its depth in GaP(110)", "sort": "surface segregation", "process": "epitaxy on GaP from the vapour, or its doping, pretreatment or contamination", "equation": "Cd (deep) + Ga (shallow) → Cd (shallow) + Ga (deep)", "surface": "GaP(110): unreconstructed, and the face of cleavage rather than the usual one of growth. It is clean.", "series": [{"series": "surface segregation, as the dopant changes (its sublattice: cation sites; crystal: GaP; face: (110); cover: none)", "what_changes": "the dopant", "here": "Cd"}, {"series": "surface segregation, as the crystal changes (dopant: Cd; its sublattice: cation sites; face: (110); cover: none)", "what_changes": "the crystal", "here": "GaP"}], "method": {"slab": "The slab has 9 atomic layers, and was built at the bulk's r²SCAN+rVV10 lattice constants. Its lowest layer is held, as is the underside's ending of H. The top's reconstruction and cover were chosen, and weren't tested against others. The dopant was relaxed from the lattice's sites. No other form, such as an interstitial, was searched for. For this record DFT relaxed all but the 24 held atoms of the slab's 120 (CdGa₅₃P₅₄H₁₂), in a periodic cell of 11.53 by 10.87 Å at 90° (1.25 nm²) that is 30 Å high.", "dft": "Plane-wave PAW DFT in our DFT code, with a cutoff of 510 eV (around which the plane waves fade out), a 2×2 mesh of k-points shifted from Γ by 0.5 and 0.5 of a step, Gaussian smearing of 0.02 eV and a dipole correction. Structures were converged on r²SCAN+rVV10's own forces, to 0.03 eV/Å unless a doubt says otherwise, by our optimiser, in which a learned potential only chooses the next point. Each energy is then a single point with a search for lower electronic states, magnetic ones included. The values in HSE06-D3(BJ), rev-vdW-DF2 and RPBE are such single points on r²SCAN+rVV10's structures, and not those methods' own minima or saddles. RPBE has no dispersion term, so can put a state that dispersion binds, as it does a large adsorbed molecule, far too high.", "search": "Each slab was relaxed by DFT from the built lattice, with no search for rebuilt forms, so a lower form may exist."}, "known_errors": ["This sort of step missed our check against measurements. Against 6 measured segregation enthalpies on Si(001) and Ge(001), r²SCAN+rVV10 was off by 0.29 eV on average (53% of their mean size), and too low in 4. On the same structures the error was 0.30 eV (53%) in HSE06-D3(BJ), 0.26 eV (47%) in rev-vdW-DF2, 0.28 eV (51%) in RPBE. Of 9 differences over 0.3 eV between those cases, r²SCAN+rVV10 had the right sign in 8, and was off by 0.39 eV (72%) on average. The references are all one laboratory's, from growth that may not have reached equilibrium, and no compound was checked.", "On our structures, mostly of non-metals, VASP's single points repeated 133 of r²SCAN+rVV10's barriers to 0.008 eV on average (1% of their mean size), and 159 reaction energies to 0.012 eV (1%). A finer k-mesh moved such values by under 0.01 eV on average (under 1%), and by 0.17 eV at most.", "Segregation energies can depend more on the k-mesh than that average, where the dopant gives a carrier. A dopant can also give its carrier to the surface's own states, and its energy then needn't have levelled off by the deep reference's layer.", "Energies are electronic ones, extrapolated to no smearing, with no zero-point, thermal or entropy terms and no spin–orbit coupling. They hold for this slab and coverage, and the slab's size wasn't varied for this case."], "values": [{"quantity": "segregation energy to the top atomic layer", "definition": "The neutral slab's energy with the Cd atom there, less that with it in the sixth atomic layer, so it's negative where the shallower site is favoured. There is one Cd atom to 125 Å² of the face, so neither state is the dilute bulk's.", "eV": {"r²SCAN+rVV10": -0.59, "HSE06-D3(BJ)": -0.79, "rev-vdW-DF2": -0.43, "RPBE": -0.47}, "agreement": "The slab's 3 methods with dispersion agree on the sign, and span 0.36 eV, or 61% of r²SCAN+rVV10's value. RPBE, without dispersion, has the same sign as r²SCAN+rVV10."}, {"quantity": "segregation energy to the second atomic layer", "definition": "As for the value before, at this site.", "eV": {"r²SCAN+rVV10": -0.26, "HSE06-D3(BJ)": -0.24, "rev-vdW-DF2": -0.25, "RPBE": -0.27}, "agreement": "The slab's 3 methods with dispersion agree on the sign, and span 0.02 eV, or 8% of r²SCAN+rVV10's value. RPBE, without dispersion, has the same sign as r²SCAN+rVV10."}, {"quantity": "segregation energy to the third atomic layer", "definition": "As for the value before, at this site.", "eV": {"r²SCAN+rVV10": -0.11, "HSE06-D3(BJ)": -0.11, "rev-vdW-DF2": -0.07, "RPBE": -0.04}, "agreement": "The slab's 3 methods with dispersion agree on the sign, and span 0.04 eV, or 36% of r²SCAN+rVV10's value. RPBE, without dispersion, has the same sign as r²SCAN+rVV10."}, {"quantity": "segregation energy to the fourth atomic layer", "definition": "As for the value before, at this site.", "eV": {"r²SCAN+rVV10": -0.02, "HSE06-D3(BJ)": -0.03, "rev-vdW-DF2": -0.01, "RPBE": -0.01}, "agreement": "The slab's 3 methods with dispersion agree on the sign, and span 0.02 eV."}], "notes": ["HSE06-D3(BJ)'s values are less sure, since the program warned of the state “Cd in the second atomic layer”, the state “Cd in the third atomic layer”, the state “Cd in the fourth atomic layer” and the state “Cd in the sixth atomic layer” (gap may close)."], "states": {"about": "All of these are r²SCAN+rVV10's, unless a key names another method. An atom's number is its place in the cell, and a bonded neighbour is any atom within about 1.3 times the sum of the covalent radii, which at a saddle can be a mere contact. Atoms' moments are Hirshfeld's. A slab's gap and edges are those of the whole thin slab at its k-points, surface states and underside included, so they aren't the material's own. Those points omit Γ, so they can overstate even the slab's gap, and serve only to compare states. The dipole is the whole cell's, and is positive where its positive end is on top.", "each": [{"state": "Cd in the top atomic layer", "formula": "CdGa₅₃P₅₄H₁₂", "forms_relaxed_by_dft": 1, "bonded_neighbours_Å": {"Cd5": "P2 2.43, P17 2.48, P3 2.55"}, "bader_charges_e": {"Cd5": 0.59}, "moments_muB": {"cell": 1.0, "P3": 0.57}, "gap_eV": {"r²SCAN+rVV10": 0.53, "HSE06-D3(BJ)": 0.94}, "band_edges_from_the_vacuum_eV": {"r²SCAN+rVV10": {"highest_filled": -5.61, "lowest_empty": -5.08}, "HSE06-D3(BJ)": {"highest_filled": -5.81, "lowest_empty": -4.87}}, "dipole_e_Å": -0.22, "positions_Å": "P2 3.59 0.91 23.02; P3 7.74 1.28 22.70; Cd5 5.44 2.39 22.48; P17 5.80 4.06 20.69"}, {"state": "Cd in the second atomic layer", "formula": "CdGa₅₃P₅₄H₁₂", "forms_relaxed_by_dft": 1, "bonded_neighbours_Å": {"Cd14": "P22 2.52, P23 2.52, P2 2.56, P26 2.60"}, "bader_charges_e": {"Cd14": 0.57}, "moments_muB": {"cell": 0.99}, "gap_eV": {"r²SCAN+rVV10": 0.07, "HSE06-D3(BJ)": 0.17}, "band_edges_from_the_vacuum_eV": {"HSE06-D3(BJ)": {"highest_filled": -5.99, "lowest_empty": -5.82}}, "dipole_e_Å": -0.42, "positions_Å": "P2 3.84 1.50 23.23; Cd14 3.84 0.10 21.08; P22 1.87 -1.44 20.75; P23 5.82 -1.44 20.75; P26 3.84 1.33 18.79"}, {"state": "Cd in the third atomic layer", "formula": "CdGa₅₃P₅₄H₁₂", "forms_relaxed_by_dft": 1, "bonded_neighbours_Å": {"Cd29": "P41 2.49, P26 2.50, P27 2.50, P17 2.51"}, "bader_charges_e": {"Cd29": 0.58}, "moments_muB": {"cell": 0.93}, "gap_eV": {"r²SCAN+rVV10": 0.05, "HSE06-D3(BJ)": 0.13}, "band_edges_from_the_vacuum_eV": {"HSE06-D3(BJ)": {"highest_filled": -5.88, "lowest_empty": -5.75}}, "dipole_e_Å": -0.33, "positions_Å": "P17 5.77 4.14 20.92; P26 3.75 1.21 18.84; P27 7.78 1.21 18.84; Cd29 5.77 2.69 18.87; P41 5.77 4.09 16.80"}, {"state": "Cd in the fourth atomic layer", "formula": "CdGa₅₃P₅₄H₁₂", "forms_relaxed_by_dft": 1, "bonded_neighbours_Å": {"Cd38": "P26 2.48, P46 2.49, P47 2.49, P50 2.50"}, "bader_charges_e": {"Cd38": 0.59}, "moments_muB": {"cell": 0.89}, "gap_eV": {"r²SCAN+rVV10": 0.05, "HSE06-D3(BJ)": 0.12}, "band_edges_from_the_vacuum_eV": {"HSE06-D3(BJ)": {"highest_filled": -5.84, "lowest_empty": -5.72}}, "dipole_e_Å": -0.29, "positions_Å": "P26 3.84 1.37 18.97; Cd38 3.84 -0.04 16.93; P46 1.83 -1.50 16.89; P47 5.86 -1.50 16.89; P50 3.84 1.36 14.86"}, {"state": "Cd in the sixth atomic layer", "formula": "CdGa₅₃P₅₄H₁₂", "forms_relaxed_by_dft": 1, "bonded_neighbours_Å": {"Cd62": "P50 2.48, P74 2.49, P70 2.49, P71 2.49"}, "bader_charges_e": {"Cd62": 0.58}, "moments_muB": {"cell": 0.91}, "gap_eV": {"r²SCAN+rVV10": 0.05, "HSE06-D3(BJ)": 0.12}, "band_edges_from_the_vacuum_eV": {"HSE06-D3(BJ)": {"highest_filled": -5.8, "lowest_empty": -5.68}}, "dipole_e_Å": -0.19, "positions_Å": "P50 3.84 1.37 15.10; Cd62 3.84 -0.05 13.06; P70 1.83 -1.51 13.06; P71 5.86 -1.51 13.06; P74 3.84 1.36 11.00"}]}, "run_times": ["r²SCAN+rVV10 relaxation in our DFT code, with the learned potential PET-MAD choosing the steps, 5 runs (120 atoms): 258 to 1,015 s each on 16 vCPUs (AMD EPYC, Intel Xeon).", "r²SCAN+rVV10 single point in our DFT code, with a search for lower electronic states, 5 runs (120 atoms): 176 to 702 s each on 16 vCPUs (AMD EPYC, AMD EPYC 9755, Intel Xeon).", "rev-vdW-DF2 single point in our DFT code, with a search for lower electronic states, 5 runs (120 atoms): 249 to 1,637 s each on 16 vCPUs (AMD EPYC, AMD EPYC 9755, Intel Xeon).", "RPBE single point in our DFT code, with a search for lower electronic states, 5 runs (120 atoms): 198 to 260 s each on 16 vCPUs (AMD EPYC, Intel Xeon, Intel Xeon 6975P-C).", "HSE06-D3(BJ) single point in our DFT code, with a search for lower electronic states, 5 runs (120 atoms): 26 to 39 s each on one H100."]}